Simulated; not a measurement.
{"formula": "Al2Te5", "space_group": "Cmc2_1", "property": "large polarons", "method": {"name": "r²SCAN+rVV10, by Fröhlich's model and Feynman's solution of it, from the band masses, the Born charges and the vibrations at Γ, with the response to a field in r²SCAN", "program": "dft", "known_error": "In our tests on six simple semiconductors and halides, the electrons' coupling lay within 20% of the value that follows from measurements in five (listed by Devreese, arXiv:cond-mat/0004497) and was half of it in CuCl (whose measured phonon we took from memory), and holes, edges of d or f bands and compounds of Pb, Bi or Po weren't tested."}, "notes": ["Spin–orbit coupling is left out. Where an edge is made of the levels of Te, other than s levels, it can change that carrier's mass severalfold, and the other values change with the mass.", "Masses are in electron masses, at the polar phonons' energy from each band edge, and α is the Fröhlich coupling. The model leaves out short-range forces, which can trap a carrier whatever its α.", "Here k is in the reciprocal vectors of the cell that is given.", "The remaining notes are on the crystal's structure and ground state.", "The gap in r²SCAN+rVV10 is typically 20 to 30% too narrow, by our tests.", "With spin–orbit coupling a gap in r²SCAN+rVV10 is usually too narrow, so it needn't be nearer the real one than the gap without."], "caution": "Some of these results are doubtful; see the notes after them.", "values": {"electron_frohlich_coupling": 1.05, "electron_polaron_binding_meV": 17, "electron_polaron_mass_m_e": 0.47, "hole_frohlich_coupling": null, "hole_polaron_binding_meV": null, "hole_polaron_mass_m_e": null, "mean_longitudinal_polar_phonon_meV": 15}, "structure": {"cell": {"a": 4.163, "b": 16.017, "c": 13.818}, "sites": [["Al", "4a", 0, 0.002, 0], ["Al", "4a", 0, 0.3867, 0.3529], ["Te", "4a", 0, 0.0153, 0.8073], ["Te", "4a", 0, 0.146, 0.5717], ["Te", "4a", 0, 0.2406, 0.2747], ["Te", "4a", 0, 0.307, 0.9225], ["Te", "4a", 0, 0.4003, 0.5465]], "relaxed_in": "r²SCAN+rVV10", "starting_structure": "a guess, made by putting other elements into another crystal's structure, and relaxing or resizing it with learned potentials"}, "ground_state": {"method": "r²SCAN+rVV10", "program": "dft", "energy_above_hull_meV_per_atom": 0, "magnetic_order": "none"}, "notes_on_the_results": {"notes": ["ε∞ is 10.61 and ε₀ is 30.8, and 1/ε∞ − 1/ε₀, as a mean over directions, is 0.0507. The longitudinal polar modes that screen most lie between 9 and 40 meV. One mean stands for them only roughly.", "Electrons, at a point near k = (0, 0, 0.27): the conductivity mass is 0.35, and α uses ⟨√m⟩² = 0.51. Summed over the polar modes, α is 1.05, and with a mean phonon of 16 meV the length √(ħ/2mω) is 21.7 Å. The polaron is bound by 17.0 meV, and its mass is 0.47. With the band's anisotropy, the coupling adds to the polaron's mass, to first order, as α = 1.65 would in a round band. By direction and band, the masses run from about 0.15 to 3.4 or more, so one mass stands for them only roughly.", "Holes, at a point near k = (0.19, 0, 0.09): the conductivity mass is 0.50, and α uses ⟨√m⟩² = 1.1. Summed over the polar modes, α is 1.49, and with a mean phonon of 16 meV the length √(ħ/2mω) is 15.2 Å. The polaron is bound by 23.8 meV, and its mass is 0.84. With the band's anisotropy, the coupling adds to the polaron's mass, to first order, as α = 2.76 would in a round band. By direction and band, the masses run from about 0.17 to 6.2 or more, so one mass stands for them only roughly. The conductivity mass and the polaron's mass are unsure, since they depend on how the band is interpolated and averaged between the calculated directions. None of these numbers for the holes counts as a value, since in r²SCAN+rVV10 another valley at a point near k = (0.03, 1, 0), or a flat stretch of the band, lies within 0.05 eV of their edge, and the model leaves that out.", "Each band within 0.12 eV of an edge is calculated out to 0.4 Å⁻¹ from it, and interpolated smoothly between the calculated directions. The conductivity mass is from the carriers' mean squared speed in those bands, by Boltzmann's weights. Their kT is set to two fifths of the phonons' energy, so that a parabolic band's current would be carried at that energy.", "For the coupling and the range of masses, a band is taken as a parabola in each direction, which understates α and the polaron's mass where it flattens further out. Where it doesn't reach the phonons' energy, the parabola is fitted where it comes nearest to that, and is rough. In the coupling, a split-off band counts by its Boltzmann factor at 300 K, or is left out if it's over 0.04 eV away and flat in some direction. A polaron's mass is the conductivity mass times the factor that Feynman's whole solution gives for the ellipsoid that best fits its band.", "The lowest vibration at Γ, at 18 cm⁻¹, is too near zero to tell whether the crystal would distort.", "With so narrow a calculated gap, ε∞ and a light band's mass can be far off, and the polarons' values with them."]}, "run_times": {"this_property": ["r²SCAN+rVV10 finite-difference Γ-point phonons with their ground state (14 atoms, 81 k-points): 4.7 min on 16 vCPUs (Intel Xeon).", "r²SCAN DFPT permittivity and Born charges with their ground state (14 atoms, 81 k-points, 300-point k-mesh for the density and further k-points of its own for the field's response): 11 min on 16 vCPUs (Intel Xeon).", "r²SCAN+rVV10 single point with band energies, 2 runs (14 atoms, 24 k-points): 37 s (bands at 106 k-points) and 46 s (bands at 197 k-points) on 16 vCPUs (Intel Xeon).", "r²SCAN+rVV10 single point with band energies, 4 runs (14 atoms, 24 k-points): from 7 s (bands at 1 k-point) to 11 s (bands at 14 k-points) on 4 vCPUs (AMD EPYC), summing to 35 s.", "r²SCAN+rVV10 single point with band energies (14 atoms, 24 k-points, bands at 14 k-points): 44 s on 4 vCPUs (Intel Xeon).", "Together these used 4.7 vCPU-hours."]}}